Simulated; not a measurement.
{"formula": "Mn2O(PO4)", "space_group": "Pnma", "property": "infrared spectrum", "method": {"name": "r²SCAN+U (U = 1.7 eV on Mn), from the harmonic vibrations at Γ and the Born charges, with those charges from Berry phases, and with the electronic permittivity in HSE06", "program": "dft", "known_error": "In our tests of r²SCAN on 200 measured infrared and Raman lines of 41 crystals, half of the frequencies were within 1.6% and nine in ten within 7%, soft ones worst, but no intensity was compared with a measurement; none of those tests was on a magnet."}, "notes": ["In our tests HSE06's electronic permittivity was 5% below the measured one in MnO, and 7 to 25% below PBEsol+U's in four oxides.", "By symmetry, the optical modes are 13Ag + 8B1g + 13B2g + 8B3g, seen in Raman spectra alone; 15B1u + 10B2u + 15B3u, seen in infrared spectra alone; and 11Au, seen in neither.", "Only a few kinds of bond are examined in naming a mode's motion, so it may also stretch others.", "The lines are at their harmonic, transverse frequencies. Stability away from Γ wasn't calculated. Intensities are areas, averaged over directions and for a mole of the formula as it's written. A relative one has the largest as 100, and is null where symmetry forbids the line. Brackets give the direction of the field that is absorbed. Only the main shares of the kinetic energy are given.", "The remaining notes are on the crystal's structure and ground state.", "In our tests on oxides, the gap in r²SCAN with a U missed measured ones by 0.5 eV on average, and was about as often too wide as too narrow.", "r²SCAN+U can choose the wrong magnetic order, or give one to a crystal that really has none."], "caution": "Some of these results are doubtful; see the notes after them.", "structure": {"cell": {"a": 7.651, "b": 6.343, "c": 7.815}, "sites": [["Mn", "4a", 0, 0, 0], ["Mn", "4c", 0.1436, 0.25, 0.3234], ["P", "4c", 0.3647, 0.25, 0.8336], ["O", "4c", 0.0195, 0.25, 0.5483], ["O", "4c", 0.1906, 0.25, 0.9306], ["O", "4c", 0.408, 0.25, 0.391], ["O", "8d", 0.1322, 0.5519, 0.2154]], "relaxed_in": "r²SCAN+U (U = 1.7 eV on Mn)", "starting_structure": "a calculated one from the Materials Project"}, "values": {"infrared_active_lines": 40, "strongest_line_cm-1": 943, "its_intensity_km_per_mol": 988, "total_intensity_km_per_mol": 6443, "highest_polar_longitudinal_frequency_cm-1": 1208, "lines": [{"frequency_cm-1": 62, "symmetry": "Au", "relative_intensity": null, "raman_active": false, "kinetic_energy": "O 92%", "motion": "turns PO₄ groups"}, {"frequency_cm-1": 76, "symmetry": "B3u (∥ a)", "relative_intensity": 0, "raman_active": false, "kinetic_energy": "Mn 56%, O 32%"}, {"frequency_cm-1": 88, "symmetry": "Ag", "relative_intensity": null, "raman_active": true, "kinetic_energy": "O 49%, Mn 28%, P 23%", "motion": "shifts PO₄ groups"}, {"frequency_cm-1": 100, "symmetry": "B1u (∥ c)", "relative_intensity": 2, "raman_active": false, "kinetic_energy": "Mn 69%, O 24%"}, {"frequency_cm-1": 102, "symmetry": "B2u (∥ b)", "relative_intensity": 4, "raman_active": false, "kinetic_energy": "O 80%, Mn 17%", "motion": "turns PO₄ groups"}, {"frequency_cm-1": 106, "symmetry": "Au", "relative_intensity": null, "raman_active": false, "kinetic_energy": "Mn 74%, O 22%"}, {"frequency_cm-1": 110, "symmetry": "B2g", "relative_intensity": null, "raman_active": true, "kinetic_energy": "O 73%, Mn 25%", "motion": "turns PO₄ groups"}, {"frequency_cm-1": 118, "symmetry": "B1u (∥ c)", "relative_intensity": 0, "raman_active": false, "kinetic_energy": "O 75%, Mn 25%", "motion": "turns PO₄ groups"}, {"frequency_cm-1": 124, "symmetry": "B3g", "relative_intensity": null, "raman_active": true, "kinetic_energy": "O 55%, Mn 26%, P 19%", "motion": "shifts PO₄ groups"}, {"frequency_cm-1": 133, "symmetry": "B1g", "relative_intensity": null, "raman_active": true, "kinetic_energy": "Mn 60%, O 25%"}, {"frequency_cm-1": 139, "symmetry": "B3u (∥ a)", "relative_intensity": 10, "raman_active": false, "kinetic_energy": "O 58%, Mn 34%"}, {"frequency_cm-1": 140, "symmetry": "Ag", "relative_intensity": null, "raman_active": true, "kinetic_energy": "O 49%, Mn 46%"}, {"frequency_cm-1": 144, "symmetry": "B2g", "relative_intensity": null, "raman_active": true, "kinetic_energy": "O 55%, Mn 26%, P 18%"}, {"frequency_cm-1": 147, "symmetry": "B3g", "relative_intensity": null, "raman_active": true, "kinetic_energy": "O 64%, Mn 36%", "motion": "turns PO₄ groups"}, {"frequency_cm-1": 153, "symmetry": "Ag", "relative_intensity": null, "raman_active": true, "kinetic_energy": "Mn 81%, O 16%"}, {"frequency_cm-1": 162, "symmetry": "B1g", "relative_intensity": null, "raman_active": true, "kinetic_energy": "O 89%", "motion": "turns PO₄ groups"}, {"frequency_cm-1": 164, "symmetry": "B2u (∥ b)", "relative_intensity": 0, "raman_active": false, "kinetic_energy": "Mn 90%"}, {"frequency_cm-1": 165, "symmetry": "B1u (∥ c)", "relative_intensity": 4, "raman_active": false, "kinetic_energy": "Mn 46%, O 36%, P 17%"}, {"frequency_cm-1": 169, "symmetry": "Au", "relative_intensity": null, "raman_active": false, "kinetic_energy": "Mn 87%"}, {"frequency_cm-1": 177, "symmetry": "Au", "relative_intensity": null, "raman_active": false, "kinetic_energy": "Mn 62%, O 33%"}, {"frequency_cm-1": 178, "symmetry": "B3u (∥ a)", "relative_intensity": 2, "raman_active": false, "kinetic_energy": "Mn 51%, O 47%"}, {"frequency_cm-1": 179, "symmetry": "B2g", "relative_intensity": null, "raman_active": true, "kinetic_energy": "Mn 80%, O 16%"}, {"frequency_cm-1": 190, "symmetry": "B2u (∥ b)", "relative_intensity": 4, "raman_active": false, "kinetic_energy": "Mn 77%, O 22%"}, {"frequency_cm-1": 202, "symmetry": "B3g", "relative_intensity": null, "raman_active": true, "kinetic_energy": "O 86%", "motion": "turns PO₄ groups"}, {"frequency_cm-1": 212, "symmetry": "Au", "relative_intensity": null, "raman_active": false, "kinetic_energy": "Mn 62%, O 34%"}, {"frequency_cm-1": 216, "symmetry": "B1u (∥ c)", "relative_intensity": 0, "raman_active": false, "kinetic_energy": "Mn 71%, O 24%"}, {"frequency_cm-1": 222, "symmetry": "B3u (∥ a)", "relative_intensity": 0, "raman_active": false, "kinetic_energy": "Mn 76%, O 24%"}, {"frequency_cm-1": 232, "symmetry": "Ag", "relative_intensity": null, "raman_active": true, "kinetic_energy": "O 85%"}, {"frequency_cm-1": 236, "symmetry": "B2g", "relative_intensity": null, "raman_active": true, "kinetic_energy": "O 56%, Mn 35%"}, {"frequency_cm-1": 240, "symmetry": "B2u (∥ b)", "relative_intensity": 0, "raman_active": false, "kinetic_energy": "Mn 65%, O 31%"}, {"frequency_cm-1": 242, "symmetry": "Ag", "relative_intensity": null, "raman_active": true, "kinetic_energy": "O 67%, Mn 22%"}, {"frequency_cm-1": 274, "symmetry": "B2g", "relative_intensity": null, "raman_active": true, "kinetic_energy": "O 62%, P 21%, Mn 17%", "motion": "shifts PO₄ groups"}, {"frequency_cm-1": 277, "symmetry": "B3u (∥ a)", "relative_intensity": 5, "raman_active": false, "kinetic_energy": "O 47%, Mn 45%"}, {"frequency_cm-1": 283, "symmetry": "B1u (∥ c)", "relative_intensity": 16, "raman_active": false, "kinetic_energy": "Mn 46%, O 46%"}, {"frequency_cm-1": 289, "symmetry": "B1g", "relative_intensity": null, "raman_active": true, "kinetic_energy": "O 78%", "motion": "stretches Mn–O"}, {"frequency_cm-1": 295, "symmetry": "B1u (∥ c)", "relative_intensity": 0, "raman_active": false, "kinetic_energy": "O 67%, Mn 27%"}, {"frequency_cm-1": 302, "symmetry": "B3u (∥ a)", "relative_intensity": 4, "raman_active": false, "kinetic_energy": "Mn 45%, O 45%"}, {"frequency_cm-1": 318, "symmetry": "Au", "relative_intensity": null, "raman_active": false, "kinetic_energy": "Mn 60%, O 39%", "motion": "stretches Mn–O"}, {"frequency_cm-1": 321, "symmetry": "Ag", "relative_intensity": null, "raman_active": true, "kinetic_energy": "O 82%"}, {"frequency_cm-1": 323, "symmetry": "B2g", "relative_intensity": null, "raman_active": true, "kinetic_energy": "O 86%"}, {"frequency_cm-1": 325, "symmetry": "B2u (∥ b)", "relative_intensity": 25, "raman_active": false, "kinetic_energy": "Mn 51%, O 48%", "motion": "stretches Mn–O"}, {"frequency_cm-1": 353, "symmetry": "B1u (∥ c)", "relative_intensity": 20, "raman_active": false, "kinetic_energy": "Mn 76%, O 23%"}, {"frequency_cm-1": 361, "symmetry": "B3u (∥ a)", "relative_intensity": 0, "raman_active": false, "kinetic_energy": "Mn 72%, O 23%"}, {"frequency_cm-1": 367, "symmetry": "B3u (∥ a)", "relative_intensity": 4, "raman_active": false, "kinetic_energy": "O 71%, Mn 25%"}, {"frequency_cm-1": 368, "symmetry": "B2u (∥ b)", "relative_intensity": 14, "raman_active": false, "kinetic_energy": "O 93%", "motion": "bends PO₄ groups"}, {"frequency_cm-1": 383, "symmetry": "B3g", "relative_intensity": null, "raman_active": true, "kinetic_energy": "O 72%, Mn 21%", "motion": "stretches Mn–O"}, {"frequency_cm-1": 384, "symmetry": "B1g", "relative_intensity": null, "raman_active": true, "kinetic_energy": "O 98%", "motion": "bends PO₄ groups"}, {"frequency_cm-1": 391, "symmetry": "Au", "relative_intensity": null, "raman_active": false, "kinetic_energy": "O 88%", "motion": "bends PO₄ groups"}, {"frequency_cm-1": 394, "symmetry": "B1u (∥ c)", "relative_intensity": 9, "raman_active": false, "kinetic_energy": "O 54%, Mn 46%"}, {"frequency_cm-1": 403, "symmetry": "B1g", "relative_intensity": null, "raman_active": true, "kinetic_energy": "O 78%, Mn 18%", "motion": "turns PO₄ groups"}, {"frequency_cm-1": 406, "symmetry": "B3g", "relative_intensity": null, "raman_active": true, "kinetic_energy": "O 90%", "motion": "bends PO₄ groups"}, {"frequency_cm-1": 407, "symmetry": "Au", "relative_intensity": null, "raman_active": false, "kinetic_energy": "O 71%, Mn 15%", "motion": "stretches Mn–O"}, {"frequency_cm-1": 410, "symmetry": "B2u (∥ b)", "relative_intensity": 5, "raman_active": false, "kinetic_energy": "O 72%, Mn 18%", "motion": "stretches Mn–O"}, {"frequency_cm-1": 442, "symmetry": "Ag", "relative_intensity": null, "raman_active": true, "kinetic_energy": "O 92%", "motion": "bends PO₄ groups"}, {"frequency_cm-1": 454, "symmetry": "B2g", "relative_intensity": null, "raman_active": true, "kinetic_energy": "O 85%", "motion": "bends PO₄ groups"}, {"frequency_cm-1": 473, "symmetry": "B3u (∥ a)", "relative_intensity": 13, "raman_active": false, "kinetic_energy": "O 80%", "motion": "bends PO₄ groups"}, {"frequency_cm-1": 475, "symmetry": "Ag", "relative_intensity": null, "raman_active": true, "kinetic_energy": "O 97%", "motion": "stretches Mn–O"}, {"frequency_cm-1": 477, "symmetry": "B1u (∥ c)", "relative_intensity": 3, "raman_active": false, "kinetic_energy": "O 72%", "motion": "bends PO₄ groups"}, {"frequency_cm-1": 487, "symmetry": "B2g", "relative_intensity": null, "raman_active": true, "kinetic_energy": "O 96%", "motion": "stretches Mn–O"}, {"frequency_cm-1": 487, "symmetry": "B2u (∥ b)", "relative_intensity": 98, "raman_active": false, "kinetic_energy": "O 82%, Mn 17%", "motion": "stretches Mn–O"}, {"frequency_cm-1": 489, "symmetry": "Au", "relative_intensity": null, "raman_active": false, "kinetic_energy": "O 83%, Mn 17%", "motion": "stretches Mn–O"}, {"frequency_cm-1": 500, "symmetry": "B3g", "relative_intensity": null, "raman_active": true, "kinetic_energy": "O 99%", "motion": "stretches Mn–O"}, {"frequency_cm-1": 503, "symmetry": "B1g", "relative_intensity": null, "raman_active": true, "kinetic_energy": "O 97%", "motion": "stretches Mn–O"}, {"frequency_cm-1": 544, "symmetry": "B3u (∥ a)", "relative_intensity": 13, "raman_active": false, "kinetic_energy": "O 62%, P 33%", "motion": "bends PO₄ groups"}, {"frequency_cm-1": 546, "symmetry": "Ag", "relative_intensity": null, "raman_active": true, "kinetic_energy": "O 64%, P 33%", "motion": "bends PO₄ groups"}, {"frequency_cm-1": 551, "symmetry": "B1u (∥ c)", "relative_intensity": 10, "raman_active": false, "kinetic_energy": "O 75%, Mn 22%", "motion": "stretches Mn–O"}, {"frequency_cm-1": 566, "symmetry": "B3u (∥ a)", "relative_intensity": 7, "raman_active": false, "kinetic_energy": "O 74%, Mn 23%", "motion": "stretches Mn–O"}, {"frequency_cm-1": 571, "symmetry": "B1u (∥ c)", "relative_intensity": 2, "raman_active": false, "kinetic_energy": "O 68%, P 28%", "motion": "bends PO₄ groups"}, {"frequency_cm-1": 582, "symmetry": "B2g", "relative_intensity": null, "raman_active": true, "kinetic_energy": "O 70%, P 26%", "motion": "bends PO₄ groups"}, {"frequency_cm-1": 591, "symmetry": "B1g", "relative_intensity": null, "raman_active": true, "kinetic_energy": "O 74%, P 25%", "motion": "bends PO₄ groups"}, {"frequency_cm-1": 598, "symmetry": "B3g", "relative_intensity": null, "raman_active": true, "kinetic_energy": "O 72%, P 28%", "motion": "bends PO₄ groups"}, {"frequency_cm-1": 600, "symmetry": "Ag", "relative_intensity": null, "raman_active": true, "kinetic_energy": "O 78%, P 21%", "motion": "bends PO₄ groups"}, {"frequency_cm-1": 602, "symmetry": "B3u (∥ a)", "relative_intensity": 3, "raman_active": false, "kinetic_energy": "O 79%, P 19%", "motion": "bends PO₄ groups"}, {"frequency_cm-1": 608, "symmetry": "B1u (∥ c)", "relative_intensity": 11, "raman_active": false, "kinetic_energy": "O 83%", "motion": "bends PO₄ groups"}, {"frequency_cm-1": 608, "symmetry": "B2g", "relative_intensity": null, "raman_active": true, "kinetic_energy": "O 85%", "motion": "bends PO₄ groups"}, {"frequency_cm-1": 614, "symmetry": "Au", "relative_intensity": null, "raman_active": false, "kinetic_energy": "O 67%, P 25%", "motion": "bends PO₄ groups"}, {"frequency_cm-1": 615, "symmetry": "B2u (∥ b)", "relative_intensity": 10, "raman_active": false, "kinetic_energy": "O 65%, P 26%", "motion": "bends PO₄ groups"}, {"frequency_cm-1": 943, "symmetry": "Au", "relative_intensity": null, "raman_active": false, "kinetic_energy": "O 62%, P 38%", "motion": "stretches P–O antisymmetrically"}, {"frequency_cm-1": 943, "symmetry": "B2u (∥ b)", "relative_intensity": 100, "raman_active": false, "kinetic_energy": "O 62%, P 38%", "motion": "stretches P–O antisymmetrically"}, {"frequency_cm-1": 945, "symmetry": "Ag", "relative_intensity": null, "raman_active": true, "kinetic_energy": "O 75%, P 25%", "motion": "stretches P–O"}, {"frequency_cm-1": 946, "symmetry": "B3g", "relative_intensity": null, "raman_active": true, "kinetic_energy": "O 62%, P 38%", "motion": "stretches P–O antisymmetrically"}, {"frequency_cm-1": 949, "symmetry": "B1g", "relative_intensity": null, "raman_active": true, "kinetic_energy": "O 61%, P 39%", "motion": "stretches P–O antisymmetrically"}, {"frequency_cm-1": 952, "symmetry": "B1u (∥ c)", "relative_intensity": 55, "raman_active": false, "kinetic_energy": "O 83%, P 16%", "motion": "stretches P–O"}, {"frequency_cm-1": 961, "symmetry": "B3u (∥ a)", "relative_intensity": 0, "raman_active": false, "kinetic_energy": "O 88%", "motion": "stretches P–O"}, {"frequency_cm-1": 963, "symmetry": "B2g", "relative_intensity": null, "raman_active": true, "kinetic_energy": "O 93%", "motion": "stretches P–O"}, {"frequency_cm-1": 1012, "symmetry": "Ag", "relative_intensity": null, "raman_active": true, "kinetic_energy": "O 81%, P 19%", "motion": "stretches P–O"}, {"frequency_cm-1": 1026, "symmetry": "B3u (∥ a)", "relative_intensity": 53, "raman_active": false, "kinetic_energy": "O 66%, P 34%", "motion": "stretches P–O antisymmetrically"}, {"frequency_cm-1": 1027, "symmetry": "B1u (∥ c)", "relative_intensity": 39, "raman_active": false, "kinetic_energy": "O 69%, P 31%", "motion": "stretches P–O antisymmetrically"}, {"frequency_cm-1": 1078, "symmetry": "B2g", "relative_intensity": null, "raman_active": true, "kinetic_energy": "O 61%, P 39%", "motion": "stretches P–O antisymmetrically"}, {"frequency_cm-1": 1150, "symmetry": "B3u (∥ a)", "relative_intensity": 60, "raman_active": false, "kinetic_energy": "O 67%, P 33%", "motion": "stretches P–O antisymmetrically"}, {"frequency_cm-1": 1153, "symmetry": "Ag", "relative_intensity": null, "raman_active": true, "kinetic_energy": "O 64%, P 36%", "motion": "stretches P–O antisymmetrically"}, {"frequency_cm-1": 1164, "symmetry": "B2g", "relative_intensity": null, "raman_active": true, "kinetic_energy": "O 62%, P 38%", "motion": "stretches P–O antisymmetrically"}, {"frequency_cm-1": 1164, "symmetry": "B1u (∥ c)", "relative_intensity": 43, "raman_active": false, "kinetic_energy": "O 65%, P 35%", "motion": "stretches P–O antisymmetrically"}]}, "ground_state": {"method": "r²SCAN+U", "program": "dft", "energy_above_hull_meV_per_atom": 1, "magnetic_order": "ferromagnetic", "kind_of_order_is_decided_in_this_method": false}, "notes_on_the_results": {"notes": ["The second strongest line, at 487 cm⁻¹, is 98% as strong as the strongest, so a small error could make them change places.", "The Born charges, as means over directions and each element's atoms, are 2.81 for Mn, 3.94 for P and −1.91 for O. A line's dipole needn't follow from the mean Born charges, since their principal values run from 2.14 to 4.35 for Mn and from −3.31 to −0.95 for O.", "The remaining notes are on the crystal's structure and ground state.", "The magnetic order is undecided, since the lowest states are too close to rank with confidence.", "The gap depends on the order: in r²SCAN+U and on the same k-points, another state, with a net moment of 4.0 μB per formula unit, has a gap that is 0.35 eV wider."]}, "run_times": {"this_property": ["r²SCAN+U finite-difference Γ-point phonons with their ground state (32 atoms, 72 k-points, spin-polarised): 23 min on 16 vCPUs (Intel Xeon).", "r²SCAN+U single point with Berry-phase polarisation, 30 runs (32 atoms, 150 k-points, spin-polarised): 32 s to 3.1 min each on 16 vCPUs, summing to 57 min.", "HSE06 single point (32 atoms, 24 k-points, spin-polarised): 7.6 min on 16 vCPUs (Intel Xeon).", "HSE06 DFPT permittivity and Born charges with their ground state (32 atoms, 24 k-points, further k-points of its own for the field's response, spin-polarised): 8.2 min on 32 vCPUs (AMD EPYC).", "Together these used 28 vCPU-hours."]}}